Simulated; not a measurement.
{"formula": "TlScPuBr6", "space_group": "P-31c", "property": "electric field gradients and quadrupole couplings", "method": {"name": "r²SCAN+U (U = 1 eV on Pu)", "program": "dft", "known_error": "In our tests on 74 crystals, none a known magnet or with a U, 83 quadrupole couplings lay typically 10% from the measured ones, but small ones can be far off, and in four salts with nearly degenerate d orbitals Fe's Mössbauer splittings were mostly 1.6 to 3 times too large."}, "notes": ["The gradients are for atoms at rest. Vzz is the tensor's principal value of largest size. A coupling is the size of eQVzz/h, for the isotope's tabulated quadrupole moment Q (Stone, IAEA, INDC(NDS)-0833, 2021).", "Spin–orbit coupling is left out, which can move the gradients at and beside Tl and Pu. In our tests it moved some heavy elements' by next to nothing, and Bi's in Bi₂Se₃ by over half.", "We haven't compared a gradient at Tl with measurement, so the known error doesn't cover it.", "The gradients are those of the magnetic state, whose order, uneven filling of the orbitals or slight distortion can give a site a gradient or an asymmetry that the structure's symmetry forbids. Where it makes a site's atoms differ, the largest is given. An NQR line leaves out the hyperfine field of that order, which would split it.", "The remaining notes are on the crystal's structure and ground state.", "With spin–orbit coupling a gap in r²SCAN+U is usually too narrow, so it needn't be nearer the real one than the gap without.", "r²SCAN+U can choose the wrong magnetic order, or give one to a crystal that really has none."], "caution": "Some of these results are doubtful; see the notes after them.", "structure": {"cell": {"a": 7.386, "c": 13.996}, "sites": [["Tl", "2b", 0, 0, 0], ["Sc", "2c", "1/3", "2/3", 0.25], ["Pu", "2d", "2/3", "1/3", 0.25], ["Br", "12i", 0.0313, 0.3812, 0.1372]], "relaxed_in": "r²SCAN+U (U = 1 eV on Pu)", "starting_structure": "a calculated one from the Alexandria database"}, "values": {"sites": {"Tl": {"Vzz_1e21_V_per_m2": -1.39, "asymmetry": 0.19}, "Sc": {"Vzz_1e21_V_per_m2": -1.11, "asymmetry": 0.53, "isotope": "45Sc", "quadrupole_coupling_size_MHz": 5.89, "highest_NQR_line_MHz": 1.22}, "Pu": {"Vzz_1e21_V_per_m2": null}, "Br": {"Vzz_1e21_V_per_m2": -10.8, "asymmetry": 0.87, "Vzz_axis": "at 87° to its shortest bond (to Sc)", "isotope": "79Br", "quadrupole_coupling_size_MHz": 80.8, "highest_NQR_line_MHz": 45.2}}}, "ground_state": {"method": "r²SCAN+U", "program": "dft", "energy_above_hull_meV_per_atom": 38, "magnetic_order": "ferromagnetic", "kind_of_order_is_decided_in_this_method": false}, "notes_on_the_results": {"notes": ["In 10²¹ V/m², Vzz comes out as +9.81 (asymmetry 0.27) at Pu. That isn't given as a value, since the f shell may be partly filled, and this calculation can't be relied on for which of its orbitals are filled.", "By Löwdin's projections, Br's p orbital along the axis of Vzz holds 1.87 electrons, and the two across it 1.77 each on average. These counts move charge from anions to cations, so they compare only between sites with like neighbours, and to about 0.03 electron. In our tests an imbalance of under 0.2 electron followed the gradient poorly.", "Where the asymmetry is near 1, Vzz's sign and axis say little.", "The remaining notes are on the crystal's structure and ground state.", "The ground state's moments on plutonium are the spins alone, without the orbital moments that spin–orbit coupling brings. The real moments on plutonium, and their order, may be quite different, or they may vanish.", "The magnetic order is undecided, since the lowest states are too close to rank with confidence.", "An order of the f orbitals strains the crystal by up to 0.5% and shifts atoms by up to 0.02 Å, which is averaged out in the structure that is given.", "The electrons with a U may settle in several states, and this is the lowest that a search found in this cell."]}, "run_times": {"this_property": ["r²SCAN+U single point with electric field gradients (18 atoms, 60 k-points, spin-polarised): 92 s on 16 vCPUs (Intel Xeon).", "r²SCAN+U single point (18 atoms, 60 k-points, spin-polarised): 2.6 min on 16 vCPUs (Intel Xeon).", "Together these used 66 vCPU-minutes."]}}